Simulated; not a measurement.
{"formula": "NbNi3P2", "space_group": "Pm", "property": "relaxed structure and formation energy", "method": {"name": "r²SCAN", "program": "dft", "known_error": "On compounds other than oxides and halides in our tests, it missed measured formation enthalpies by 0.06 eV per atom and volumes by 1.6% on average. Its competing phases and elements may have used any of our builds. Put on one zero, their energies agreed within 0.13 meV per atom in nine of ten, but about one magnetic run in fifty ended in another state."}, "notes": ["A learned potential took the relaxation's first steps, and DFT finished it. No distortion of lower symmetry was looked for, except any that an order of spins or orbitals brings, so the crystal may be unstable against one.", "The hull is built from a list of measured and predicted phases of these elements, in the same method. Most of those were relaxed by a learned potential and then loosely by DFT, which in a few left the potential's cell as it was.", "In our tests the cohesive energies of 22 transition metals missed by 0.4 eV per atom on average, and a compound carries its elements' errors in proportion.", "The states at the Fermi level are averaged over about 0.1 eV.", "A label such as Nb1 counts that element's sites, in the structure's order.", "The formation energy is relative to bcc Nb, ferromagnetic fcc Ni and black P (measured enthalpies usually start from red P or else from white P, which lies higher).", "Our list of phases has no other structure of this formula, so none was compared."], "values": {"formation_energy_eV_per_atom": -0.687, "energy_above_hull_meV_per_atom": 39, "cohesive_energy_eV_per_atom": 5.21, "band_gap_eV": 0.0, "states_at_fermi_level_per_eV_per_atom": 0.34, "unenhanced_sommerfeld_coefficient_mJ_per_K2_per_mol_of_atoms": 0.8, "density_g_per_cm3": 7.6, "volume_Å3_per_atom": 12.05, "magnetic_order": "none", "dimensions_of_bonding": 3, "is_polar": true, "nearest_neighbours_Å": {"Ni–P": 2.14, "Nb–P": 2.49}, "neighbours": {"Nb1 and Nb3": "5 P at 2.50 to 2.56 Å, 6 Ni at 2.78 to 2.84 Å and 2 Nb at 3.08 to 3.12 Å", "Nb2": "5 P (1 at 2.49, 2 at 2.53 and 2 at 2.55 Å) and 9 Ni at 2.69 to 3.06 Å [1 more P at 3.44 Å]", "Ni1": "5 P (1 at 2.27, 2 at 2.31 and 2 at 2.78 Å), 6 Ni (2 at 2.62, 2 at 2.72 and 2 at 2.73 Å) and 1 Nb at 2.93 Å", "Ni2": "5 P (1 at 2.29, 2 at 2.45 and 2 at 2.64 Å), 8 Ni at 2.66 to 2.98 Å and 1 Nb at 3.06 Å", "Ni3": "5 P (1 at 2.29, 2 at 2.41 and 2 at 2.61 Å), 7 Ni (2 at 2.69, 4 at 2.71 and 1 at 2.94 Å) and 1 Nb at 2.92 Å", "Ni4 and Ni5": "4 P at 2.19 to 2.45 Å, 4 Ni at 2.54 to 2.73 Å and 4 Nb at 2.78 to 2.81 Å [NiP₄ tetrahedron, uneven bonds, angles 97 to 116°]", "Ni6, Ni7 and Ni8": "4 P at 2.14 to 2.34 Å, 6 Ni at 2.54 to 2.71 Å and 2 Nb at 2.69 to 2.78 Å [NiP₄ tetrahedron, angles 98 to 117°]", "Ni9": "4 P (1 at 2.18, 2 at 2.30 and 1 at 2.56 Å), 4 Ni (1 at 2.58, 1 at 2.64 and 2 at 2.72 Å) and 4 Nb (2 at 2.81 and 2 at 2.84 Å) [NiP₄ tetrahedron, uneven bonds, angles 94 to 119°]", "P1": "8 Ni at 2.27 to 2.34 Å and 1 Nb at 2.50 Å", "P2": "7 Ni at 2.27 to 2.36 Å and 2 Nb at 2.49 and 2.50 Å", "P3": "5 Ni (3 at 2.18 to 2.45 and 2 at 2.78 Å) and 4 Nb (2 at 2.54 and 2 at 2.56 Å)", "P4": "7 Ni (5 at 2.14 to 2.31 and 2 at 2.64 Å) and 2 Nb at 2.53 Å", "P5": "7 Ni at 2.15 to 2.45 Å and 2 Nb at 2.55 Å", "P6": "5 Ni (2 at 2.19 to 2.21 and 3 at 2.56 to 2.61 Å, the nearest two 119° apart) and 4 Nb (2 at 2.54 and 2 at 2.56 Å)"}, "lowest_mixture_of_other_formulas": [{"formula": "Nb2Ni12P7", "space_group": "P-6", "share_of_atoms": 0.7, "formation_energy_eV_per_atom": -0.646, "structure_is_by_analogy": true}, {"formula": "NbNiP", "space_group": "Pnma", "share_of_atoms": 0.3, "formation_energy_eV_per_atom": -0.912, "structure_is_from": "the Materials Project"}], "energy_above_that_mixture_meV_per_atom": 39}, "structure": {"cell": {"a": 5.87, "b": 3.544, "c": 10.431, "beta": 90.88}, "sites": [["Nb", "1a", 0, 0, 0], ["Nb", "1a", 0.0154, 0, 0.5879], ["Nb", "1a", 0.5064, 0, 0.095], ["Ni", "1a", 0.4091, 0, 0.7641], ["Ni", "1a", 0.524, 0, 0.4866], ["Ni", "1a", 0.9144, 0, 0.3128], ["Ni", "1b", 0.06, 0.5, 0.7959], ["Ni", "1b", 0.1732, 0.5, 0.1822], ["Ni", "1b", 0.199, 0.5, 0.4258], ["Ni", "1b", 0.5655, 0.5, 0.2984], ["Ni", "1b", 0.6773, 0.5, 0.6585], ["Ni", "1b", 0.6582, 0.5, 0.9056], ["P", "1a", 0.3042, 0, 0.3037], ["P", "1a", 0.7934, 0, 0.7889], ["P", "1b", 0.3015, 0.5, 0.9594], ["P", "1b", 0.315, 0.5, 0.6316], ["P", "1b", 0.8067, 0.5, 0.4558], ["P", "1b", 0.8074, 0.5, 0.1377]], "relaxed_in": "r²SCAN", "before_relaxation": {"source": "a calculated one from the Materials Project", "space_group": "Pm", "cell": {"a": 5.919, "b": 3.59, "c": 10.417, "beta": 90.47}, "sites": [["Nb", "1a", 0, 0, 0], ["Nb", "1a", 0.0021, 0, 0.5882], ["Nb", "1a", 0.5011, 0, 0.0934], ["Ni", "1a", 0.3919, 0, 0.7915], ["Ni", "1a", 0.4951, 0, 0.4964], ["Ni", "1a", 0.8953, 0, 0.2985], ["Ni", "1b", 0.0512, 0.5, 0.7938], ["Ni", "1b", 0.1697, 0.5, 0.178], ["Ni", "1b", 0.1757, 0.5, 0.421], ["Ni", "1b", 0.5521, 0.5, 0.2998], ["Ni", "1b", 0.6613, 0.5, 0.6648], ["Ni", "1b", 0.6639, 0.5, 0.9126], ["P", "1a", 0.2905, 0, 0.302], ["P", "1a", 0.783, 0, 0.7919], ["P", "1b", 0.2992, 0.5, 0.9569], ["P", "1b", 0.3022, 0.5, 0.6295], ["P", "1b", 0.7892, 0.5, 0.4584], ["P", "1b", 0.8012, 0.5, 0.1373]]}}, "notes_on_the_results": {"notes": ["Through its 5 P, Nb1 shares edges with 4 Nb and 8 Ni, and corners with 5 Nb (Nb–P–Nb 119 to 135°) and 11 Ni. Through its 5 P, Nb2 shares edges with 2 Nb and 10 Ni, and corners with 1 Nb (Nb–P–Nb 119°) and 15 Ni. Through its 5 P, Nb3 shares edges with 4 Nb and 8 Ni, and corners with 4 Nb (Nb–P–Nb 134 to 135°) and 12 Ni. Through its 4 to 5 P, each Ni shares edges with 2 to 4 Nb and 4 to 10 Ni, and corners with 2 to 8 Nb and 8 to 14 Ni (Ni–P–Ni 97 to 145°).", "No lower state came from starting with parallel or opposed spins."]}, "run_times": {"relaxation_and_ground_state": ["The learned potential PET-OMat, first guess at the structure, which DFT may not use (18 atoms): 13 s on 4 vCPUs (AMD EPYC).", "r²SCAN single point, 4 runs (18 atoms): from 20 s (150 k-points, light settings) to 1.9 min (150 k-points, spin-polarised, light settings) on 4 vCPUs, summing to 4.8 min.", "r²SCAN single point, 8 runs (18 atoms, light settings): from 11 s (168 k-points) to 52 s (150 k-points, spin-polarised) on 16 vCPUs, summing to 3.2 min.", "r²SCAN single point (36 atoms, 84 k-points, spin-polarised, light settings): 5 s on one H100 GPU.", "r²SCAN relaxation (18 atoms, 180 k-points, 7 steps): 81 s on 4 vCPUs (AMD EPYC 9R45).", "r²SCAN single point with band energies (18 atoms, 210 k-points, bands at 306 k-points): 5 s on one H100 GPU.", "Together these used 77 vCPU-minutes and 9 s of an H100."]}}